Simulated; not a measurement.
{"formula": "Ba6PdPt", "space_group": "P-31c", "property": "relaxed structure and formation energy", "method": {"name": "r²SCAN", "program": "our DFT code", "known_error": "On alloys and other crystals with few anions or none in our tests, it missed measured formation enthalpies by 0.05 eV per atom and volumes by 1.5% on average. Its competing phases and elements may have used any of our builds. Put on one zero, their energies agreed within 0.13 meV per atom in nine of ten, but about one magnetic run in fifty ended in another state."}, "notes": ["A learned potential took the relaxation's first steps, and DFT finished it. No distortion of lower symmetry was looked for, except any that an order of spins or orbitals brings, so the crystal may be unstable against one.", "The values with spin–orbit coupling rest on a further run, with no atom moved and the spins started along c. All the others leave it out. In our tests on six compounds, our DFT code and VASP differed by 0.01 eV per atom on average in the coupling's effect on the formation energy.", "The hull is built from a list of measured and predicted phases of these elements, in the same method. Most of those were relaxed by a learned potential and then loosely by DFT, which in a few left the potential's cell as it was.", "In our tests the cohesive energies of 22 transition metals missed by 0.4 eV per atom on average, and a compound carries its elements' errors in proportion.", "The states at the Fermi level are averaged over about 0.1 eV.", "The formation energy is relative to bcc Ba, fcc Pd (ferromagnetic in r²SCAN, unlike the real metal; the moments lower that metal by about 10 meV per Pd atom) and fcc Pt.", "Our list of phases has no other structure of this formula, so none was compared."], "caution": "Some of these results are doubtful; see the notes after them.", "values": {"formation_energy_eV_per_atom": -0.446, "energy_above_hull_meV_per_atom": 20, "cohesive_energy_eV_per_atom": 3.2, "band_gap_eV": 0.0, "states_at_fermi_level_per_eV_per_atom": 0.74, "unenhanced_sommerfeld_coefficient_mJ_per_K2_per_mol_of_atoms": 1.74, "density_g_per_cm3": 4.66, "volume_Å3_per_atom": 50.14, "magnetic_order": "ferromagnetic", "kind_of_order_is_decided_in_this_method": false, "net_moment_μB_per_formula_unit": 0.63, "formation_energy_with_spin_orbit_eV_per_atom": -0.428, "band_gap_with_spin_orbit_eV": 0.0, "dimensions_of_bonding": 3, "is_polar": false, "nearest_neighbours_Å": {"Ba–Pt": 3.16, "Ba–Pd": 3.21}, "neighbours": {"Ba": "1 Pt at 3.16 Å and 1 Pd at 3.21 Å (Pt–Ba–Pd 135°)", "Pd": "6 Ba at 3.21 Å [octahedron]", "Pt": "6 Ba at 3.16 Å [octahedron]"}, "lowest_mixture_of_other_formulas": [{"formula": "Ba3Pt", "space_group": "R-3", "share_of_atoms": 0.5, "formation_energy_eV_per_atom": -0.579, "structure_is_from": "our own calculations"}, {"formula": "Ba10Pd3", "space_group": "C2", "share_of_atoms": 0.406, "formation_energy_eV_per_atom": -0.328, "structure_is_from": "our own calculations"}, {"formula": "Ba2Pd", "space_group": "R3m", "share_of_atoms": 0.094, "formation_energy_eV_per_atom": -0.452, "structure_is_from": "OQMD"}], "energy_above_that_mixture_meV_per_atom": 20}, "structure": {"cell": {"a": 7.857, "c": 15.005}, "sites": [["Ba", "12i", 0.0109, 0.3308, 0.1236], ["Pd", "2c", "1/3", "2/3", 0.25], ["Pt", "2b", 0, 0, 0]], "relaxed_in": "r²SCAN", "before_relaxation": {"source": "a calculated one from the Alexandria database", "space_group": "P-31c", "cell": {"a": 7.896, "c": 15.024}, "sites": [["Ba", "12i", 0.0087, 0.3305, 0.1242], ["Pd", "2c", "1/3", "2/3", 0.25], ["Pt", "2b", 0, 0, 0]]}}, "notes_on_the_results": {"notes": ["The relaxed crystal is itself among the listed phases, one from Alexandria.", "The magnetic order is undecided, since a rougher run with opposed spins, which are slight within the atomic spheres, ended near or below parallel spins and wasn't followed up. DFT often gives a metal weak moments that the real one lacks, so this one's may not be real.", "Its states at the Fermi level have no value with spin–orbit coupling, since the ground state and the further runs with it and without it don't all have the same net moment, which may or may not be the coupling's doing."]}, "run_times": {"relaxation_and_ground_state": ["The learned potential PET-MAD, first guess at the structure, which DFT may not use (16 atoms): 13 s on 4 vCPUs (AMD EPYC).", "Our DFT code, r²SCAN single point, 2 runs (16 atoms): 16 s (48 k-points, light settings) and 57 s (18 k-points, spin-polarised) on 4 vCPUs (AMD EPYC).", "Our DFT code, r²SCAN single point, 7 runs (spin-polarised, light settings): from 18 s (16 atoms, 48 k-points) to 3.4 min (32 atoms, 50 k-points) on 16 vCPUs (AMD EPYC), summing to 7.5 min.", "Our DFT code, r²SCAN relaxation, 4 runs (16 atoms): from 15 s (75 k-points, 4 steps) to 57 s (150 k-points, spin-polarised, 2 steps) on 16 vCPUs (AMD EPYC), summing to 2.2 min.", "Our DFT code, r²SCAN single point with band energies (16 atoms, 150 k-points, bands at 54 k-points, spin-polarised): 93 s on 16 vCPUs (AMD EPYC).", "Our DFT code, r²SCAN single point with density of states (16 atoms, 32 k-points, 256-point k-mesh for the density of states, spin-polarised): 34 s on 16 vCPUs (AMD EPYC).", "Our DFT code, r²SCAN+SOC single point with density of states (16 atoms, 32 k-points, 256-point k-mesh for the density of states): 1.7 min on 16 vCPUs (AMD EPYC).", "Together these used 3.7 vCPU-hours."]}}